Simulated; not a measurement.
{"formula": "SrBe2As2", "space_group": "P-3m1", "property": "band gap", "method": {"name": "HSE06, without phonons or spin–orbit coupling, but for the values that name the coupling", "program": "dft", "known_error": "In our tests on 150 semiconductors to which it gave 1 to 4 eV, HSE06 missed the measured gap by 0.3 eV on average, and was up to about 1 eV too narrow in ionic ones."}, "notes": ["The change that spin–orbit coupling makes to the gap is from HSE06 made self-consistent with it.", "In our tests on 16 gaps under 4 eV, HSE06 with the coupling was 0.2 eV narrower than measured on average, and it can be 1 eV narrower in an ionic crystal."], "caution": "The crystal's structure or ground state is in some doubt; see the notes after the results.", "structure": {"cell": {"a": 3.945, "c": 7.095}, "sites": [["Sr", "1a", 0, 0, 0], ["Be", "2d", "1/3", "2/3", 0.3804], ["As", "2d", "1/3", "2/3", 0.7082]], "relaxed_in": "r²SCAN", "starting_structure": "a calculated one from the Open Quantum Materials Database"}, "values": {"band_gap_eV": 1.14, "gap_type": "indirect", "valence_top_at": "Γ", "conduction_bottom_at": "M", "least_direct_gap_eV": 1.7, "least_direct_gap_at": "Γ", "band_gap_with_spin_orbit_eV": 1.03, "least_direct_gap_with_spin_orbit_eV": 1.59}, "ground_state": {"method": "r²SCAN", "program": "dft", "energy_above_hull_meV_per_atom": 15, "band_gap_eV": 0.89, "magnetic_order": "none"}, "notes_on_the_results": {"notes": ["The remaining notes are on the crystal's structure and ground state.", "The crystal lies 15 meV per atom above another structure of this formula, one from OQMD in space group I4/mmm."]}, "run_times": {"this_property": ["HSE06 single point with band energies (5 atoms, 196 k-points, bands at 2 k-points): 19 s on 16 vCPUs (Intel Xeon).", "r²SCAN+SOC single point with band energies (5 atoms, 196 k-points, with a search for the band edges over many further k-points): 5 s on 16 vCPUs (Intel Xeon).", "HSE06+SOC single point with band energies (5 atoms, 196 k-points, bands at 1 k-point): 94 s on 16 vCPUs (Intel Xeon).", "Together these used 31 vCPU-minutes."]}}